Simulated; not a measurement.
{"film": "amorphous In–Zn oxide (In:Zn = 2:1)", "defect": "one added H", "series": "Added H atoms in amorphous In–Zn oxide (In:Zn = 2:1), from site to site", "method": "Plane-wave PAW DFT in our DFT code, at the one k-point (¼, ¼, ¼) and at the film's own fixed lattice. r²SCAN found the structures, with the middle of a smooth cutoff at 330 eV in the searches and then at 540 eV. HSE06, DD-PBE0 and HISS are single points at those structures, at 510 eV. DD-PBE0 has 1/ε∞ = 0.246 of exact exchange, by the film's calculated ε∞, and HISS is a double range-separated hybrid. An even number of electrons was relaxed without spin, and then tested for a lower magnetic state in r²SCAN, but in the hybrids only at saddles with a narrow gap. \"HSE06, relaxed\" is no single point, but has each structure converged again in HSE06. At each charge DFT relaxed starting structures about the site, and for a full shell that stayed there a learned potential proposed more. The lowest form at the site was taken, which needn't be the lowest in the cell. Where hops were searched, it then settled, step by step, into any lower minimum that it reaches with its electrons kept, either over less than 0.2 eV or, if that minimum is no hop away, by a way no higher than its lowest hop. Values are for the settled form unless they say otherwise. H was searched throughout one sphere, of radius 3.5 Å about an O, so its forms lie at different places. At +1 it's a hydroxyl. At −1 it was searched as H⁻ on metal, and separately as a hydroxyl beside two electrons that metals trap within 4.2 Å of the H, and a level takes the lower of those in each method unless it says otherwise. That second search mostly began by drawing two metals together as the O between them made way. It had no learned potential, hops or settling, so how fast its form arises is unknown, and charge 0 wasn't started from it. A hop moves an O or H by over 1.5 Å to another site, or changes what an H is bonded to. It keeps any trapped electrons at every minimum and saddle on its way, and in r²SCAN has a barrier back of at least 0.15 eV. Its barrier is r²SCAN's highest saddle over the start, with no zero-point energy or correction for images. Where it has several, those within 0.1 eV of that one were tested too, and some lower ones, as where its prefactor is large. Its rate adds the waiting time over any of them that lengthens the wait by a quarter or more in some method. An untested one may still be the slowest. A rate is along that one way, and counts no time in any minimum but the start. A hop's end may fall further. A single hop may be undone, so these aren't the activation energies of diffusion. Climbing-image nudged elastic bands (NEBs) ran towards the likeliest neighbouring minima. A saddle was sought at each hump, and any that converged was relaxed down both sides, until saddles, or NEBs with no hump, joined the two ends, or a few rounds had run. The lowest hops found are given, with each sort of end in turn. Rates are from harmonic transition-state theory with quantum modes and no thermal expansion, times Skodje and Truhlar's tunnelling factor for a parabolic barrier. A prefactor is one saddle's rate divided by exp(−barrier/kT), so it includes the zero-point energy, which the barrier leaves out. Every method's rate has r²SCAN's prefactor, in which any other mode within 15 cm⁻¹ of zero counts as 15. The modes are the whole cell's, at the lower cutoff. Structures and charges are r²SCAN's. In, Ga and Zn count as bonded to O within 2.65, 2.35 and 2.5 Å, and to H within 2.45, 2.2 and 2.25. A bond to O is broken or made if it passes that by 0.15 Å on both sides. Coordinates are in Å from the O, the vacant site, the H or the middle of two H.", "film's_making": "The film is modelled by 8 cubic, periodic and stoichiometric cells of 168 atoms, with no surface and no hydrogen of their own. A learned potential cooled each from a melt, at 30 K/ps from 1,900 to 700 K, at no pressure. Most compositions were cooled more slowly, but those like this one then tend to crystallise. r²SCAN relaxed the cells to zero pressure, though a cube keeps a shear stress of about 1 GPa, and aged them: it put a vacancy (neutral, and +2) or a proton at each O, or a hydride beside each metal atom, relaxed, undid that and relaxed again, and kept any form that was over 0.04 eV lower with no O–O or metal–metal bond. A wider search can still find lower ones. A sputtered or ALD film isn't made so, and its structure may differ.", "known_errors": "At 34 sites r²SCAN's search was repeated with twice the effort and another seed. Of their 50 lowest barriers, 37 stayed within 0.05 eV. The rest moved by a median of 24%, and three several-fold, mostly as the defect began in another form. At the full cutoff and with opposite finite differences, 12 hops' r²SCAN prefactors moved by 0.08 of a decade (root mean square; 20%), but the harmonic approximation itself wasn't tested. Converged again in cells eight times as large, in r²SCAN at the lower cutoff, 61 barriers moved by 0.10 eV (root mean square; 12% of their mean), and most where the defect rearranges the film widely. Nine more had saddles whose filled level lay over r²SCAN's conduction edge or within 0.3 eV of it, and at least four of those ionised. Even with their electrons kept at the defect, the nine fell by 25% on average (17% in HSE06 at those structures), and two by over 75%. At the same structures, 31 r²SCAN barriers differed in VASP by 0.05 eV (root mean square; 6%). Against the RPA at the same structures, 36 barriers of defects with H were on average 12% lower in r²SCAN, and 7 to 8% in HSE06 and DD-PBE0, while HISS's scattered by 12%. For 24 of bare vacancies, the root mean square difference was 5% in HSE06 and DD-PBE0, 10% in r²SCAN and 14% in HISS. ", "lab_check": "We found no measurement of single hops in a film, or of H⁻'s, so only H⁺'s long-range diffusion was tested. For H⁺ in crystalline In₂O₃, HSE06's diffusivity at 450 °C was 6 times the measured one, within our bar of 30 times, but its activation energy was 44% (0.21 eV) too high, which misses our bar of 25%. In amorphous InGaZnO₄, HSE06's diffusivity (a geometric mean of eight cells) was off from four measured ones by a factor of 12 (from the logarithms' root mean square), within the bar of 30, being about 12 times too low at 100 °C and 19 times too high at 400. Its activation energy was 54% (0.44 eV) over the slope through those four, which misses the bar of 25%, and the other methods' were 46 to 68% over. The search was widened after the first comparison, in which HSE06 had a factor of 14 and 61%. The four are from one study, by way of a later paper's figure, of films rich in H whose ratio we took to be 1:1:1, and don't lie on one line: deuterium's slope up to 200 °C is 0.89 eV, and H's from 300 °C is 1.29. In crystalline ZnO, where we set no bar as measured slopes disagree, HSE06's diffusivity at 300 °C was about 85 times two measured ones, which traps may lower. Models of films' anneals and transistors' drift that were built on like calculations have missed their tests against measurements.", "cell": {"atoms": "In48 Zn24 O96", "side_Å": 12.98, "film's_density_g/cm³": 6.48}, "site": "cell 5, site 156, an O that was chosen at random, apart from its cell's others", "charges": [{"charge": "+1", "start": {"hydrogen_is": "a hydroxyl", "hydrogen": [{"nearest_O_Å": 0.976, "next_O_Å": 1.81, "between_those_O_Å": 2.74, "nearest_O's_metals": "Zn at 1.91 Å (4 O), In at 2.30 Å (6 O)", "Bader_charge_e": 0.58}]}, "search": "17 relaxations at neighbouring places, 49 NEBs and 49 saddles", "hops": [{"hop": "the proton moves to another O", "saddles_on_the_way": 3, "at_the_highest": "a rearrangement on the way", "H_moves_Å": [2.23], "film's_change": {"furthest_move": "O by 0.87 Å", "move_over_0.5_Å": "3 O, 1 Zn and 1 In", "bonds_broken": "3 In–O and 1 Zn–O", "bonds_made": "2 In–O and 1 Zn–O"}, "saddle": {"its_unstable_mode_moves_most": "O", "hydrogen": [{"nearest_O_Å": 0.973, "next_O_Å": 2.5, "between_those_O_Å": 3.22, "nearest_O's_metals": "In at 2.12 Å (5 O), In at 2.24 Å (6 O), In at 2.54 Å (6 O)", "Bader_charge_e": 0.57}], "moving_O's_metals": "Zn at 1.90 Å (4 O), In at 2.20 Å (6 O), In at 2.53 Å (6 O)", "atoms_within_3.5_Å_of_the_moving_O_xyz": "O 0.00 0.00 0.00; Zn -0.49 1.80 0.35; In 2.18 -0.32 -0.05; H -0.17 0.37 2.46; In 0.12 -2.50 -0.35; Zn -1.66 -0.65 -2.20; O 1.74 -1.83 -1.54; O 1.58 -2.25 1.22; O 2.21 0.96 -1.82; O -1.49 -2.47 1.06; O -0.74 -0.03 3.14; Zn 0.95 2.41 -1.96; O 1.10 3.06 -0.08; O 2.72 0.91 1.56; O -3.17 -0.02 -1.16; In -0.14 -2.15 2.71; O -1.10 -2.55 -2.12", "imaginary_wavenumber_cm⁻¹": 56}, "end": {"hydrogen_is": "a hydroxyl", "hydrogen": [{"nearest_O_Å": 0.97, "next_O_Å": 2.58, "between_those_O_Å": 3.0, "nearest_O's_metals": "In at 2.12 Å (5 O), In at 2.23 Å (6 O), In at 2.59 Å (6 O)", "Bader_charge_e": 0.57}]}, "end_over_the_start_eV": {"r²SCAN": 0.65, "HSE06": 0.7, "DD-PBE0": 0.7, "HISS": 0.84}, "barrier_eV": {"r²SCAN": 0.82, "HSE06": 0.91, "DD-PBE0": 0.91, "HISS": 1.07}, "barrier's_range_across_methods": {"eV": 0.25, "percent_of_their_mean": 27}, "zero-point_change_eV": -0.06, "rates": {"100 °C": {"prefactor_THz": 99.0, "log10_of_the_rate_per_second": {"r²SCAN": 2.9, "HSE06": 1.8, "DD-PBE0": 1.8, "HISS": -0.4}, "range_in_decades": 3.3, "H's_rate_over_D's": 1.0}, "250 °C": {"prefactor_THz": 85.0, "log10_of_the_rate_per_second": {"r²SCAN": 6.0, "HSE06": 5.2, "DD-PBE0": 5.2, "HISS": 3.7}, "range_in_decades": 2.4, "H's_rate_over_D's": 1.0}, "400 °C": {"prefactor_THz": 81.0, "log10_of_the_rate_per_second": {"r²SCAN": 7.8, "HSE06": 7.1, "DD-PBE0": 7.1, "HISS": 5.9}, "range_in_decades": 1.8, "H's_rate_over_D's": 1.0}}, "notes": ["At the end, relaxing in HSE06 led to another structure, with a move of 0.7 Å, so that has no value."]}, {"hop": "the proton moves to another O", "saddles_on_the_way": 2, "H_moves_Å": [2.65], "film's_change": {"furthest_move": "O by 0.46 Å", "bonds_made": "1 In–O"}, "saddle": {"its_unstable_mode_moves_most": "H", "hydrogen": [{"nearest_O_Å": 1.162, "next_O_Å": 1.38, "between_those_O_Å": 2.53, "nearest_O's_metals": "In at 2.20 Å (5 O), In at 2.22 Å (6 O), In at 2.36 Å (6 O)", "Bader_charge_e": 0.6}], "atoms_within_3.5_Å_of_the_moving_H_xyz": "H 0.00 0.00 0.00; O 0.32 -0.57 0.96; O -0.49 0.49 -1.19; In -1.56 -1.72 0.79; O 1.10 -1.99 -1.24; In 1.40 0.08 -2.22; O 2.28 1.35 -0.80; In -0.18 0.68 2.71; O -2.13 0.07 1.83; Zn -1.29 2.21 -1.49; In 1.53 -2.60 0.78; In 3.02 0.44 0.87; O -2.41 -1.88 -1.10; In -0.77 -2.17 -2.40; O 1.92 1.36 2.39", "imaginary_wavenumber_cm⁻¹": 846}, "end": {"hydrogen_is": "a hydroxyl", "hydrogen": [{"nearest_O_Å": 0.975, "next_O_Å": 2.35, "between_those_O_Å": 2.72, "nearest_O's_metals": "In at 2.27 Å (5 O), In at 2.27 Å (6 O), In at 2.29 Å (6 O)", "Bader_charge_e": 0.59}]}, "end_over_the_start_eV": {"r²SCAN": 0.64, "HSE06": 0.73, "DD-PBE0": 0.73, "HISS": 0.84}, "barrier_eV": {"r²SCAN": 0.9, "HSE06": 0.96, "DD-PBE0": 0.96, "HISS": 1.09}, "barrier's_range_across_methods": {"eV": 0.18, "percent_of_their_mean": 18}, "zero-point_change_eV": -0.13, "rates": {"100 °C": {"prefactor_THz": 1600.0, "log10_of_the_rate_per_second": {"r²SCAN": 3.0, "HSE06": 2.2, "DD-PBE0": 2.2, "HISS": 0.5}, "range_in_decades": 2.4, "H's_rate_over_D's": 4.4}, "250 °C": {"prefactor_THz": 470.0, "log10_of_the_rate_per_second": {"r²SCAN": 6.0, "HSE06": 5.4, "DD-PBE0": 5.4, "HISS": 4.2}, "range_in_decades": 1.7, "H's_rate_over_D's": 2.9}, "400 °C": {"prefactor_THz": 250.0, "log10_of_the_rate_per_second": {"r²SCAN": 7.6, "HSE06": 7.2, "DD-PBE0": 7.2, "HISS": 6.3}, "range_in_decades": 1.4, "H's_rate_over_D's": 2.3}}, "notes": ["At the end, relaxing in HSE06 led to another structure, with a move of 0.6 Å, so that has no value."]}, {"hop": "the proton moves to another O", "saddles_on_the_way": 3, "H_moves_Å": [3.24], "film's_change": {"furthest_move": "O by 1.06 Å", "move_over_0.5_Å": "2 O, 1 Zn and 1 In", "bonds_broken": "1 In–O and 2 Zn–O", "bonds_made": "2 In–O and 2 Zn–O"}, "saddle": {"its_unstable_mode_moves_most": "H", "hydrogen": [{"nearest_O_Å": 0.983, "next_O_Å": 1.83, "between_those_O_Å": 2.69, "nearest_O's_metals": "In at 2.14 Å (5 O), In at 2.16 Å (5 O), In at 2.37 Å (6 O)", "Bader_charge_e": 0.58}], "atoms_within_3.5_Å_of_the_moving_H_xyz": "H 0.00 0.00 0.00; O 0.70 -0.69 0.05; O -0.83 1.34 0.93; O -0.89 0.37 -2.00; Zn -2.21 0.42 -0.20; In 1.73 0.58 1.42; In -0.48 -1.84 1.44; In 1.21 0.31 -2.03; O 1.63 1.71 -0.42; O -1.82 -1.59 -0.28; Zn 0.13 2.95 -0.25; O 1.01 -1.75 -2.41; O 1.28 -1.37 2.59; In -1.15 -1.76 -2.42", "imaginary_wavenumber_cm⁻¹": 67}, "end": {"hydrogen_is": "a hydroxyl", "hydrogen": [{"nearest_O_Å": 0.969, "next_O_Å": 2.04, "between_those_O_Å": 2.97, "nearest_O's_metals": "Zn at 2.16 Å (4 O), In at 2.20 Å (5 O), In at 2.21 Å (6 O)", "Bader_charge_e": 0.56}]}, "end_over_the_start_eV": {"r²SCAN": 0.87, "HSE06": 0.93, "DD-PBE0": 0.93, "HISS": 1.09}, "barrier_eV": {"r²SCAN": 1.04, "HSE06": 1.1, "DD-PBE0": 1.1, "HISS": 1.3}, "barrier's_range_across_methods": {"eV": 0.27, "percent_of_their_mean": 23}, "zero-point_change_eV": -0.03, "rates": {"100 °C": {"prefactor_THz": 3.5, "log10_of_the_rate_per_second": {"r²SCAN": -1.4, "HSE06": -2.3, "DD-PBE0": -2.4, "HISS": -5.0}, "range_in_decades": 3.6, "H's_rate_over_D's": 1.0}, "250 °C": {"prefactor_THz": 3.1, "log10_of_the_rate_per_second": {"r²SCAN": 2.5, "HSE06": 1.9, "DD-PBE0": 1.9, "HISS": 0.0}, "range_in_decades": 2.6, "H's_rate_over_D's": 1.0}, "400 °C": {"prefactor_THz": 3.0, "log10_of_the_rate_per_second": {"r²SCAN": 4.7, "HSE06": 4.2, "DD-PBE0": 4.2, "HISS": 2.7}, "range_in_decades": 2.0, "H's_rate_over_D's": 1.0}}}], "notes": ["At the start, relaxing in HSE06 led to another structure, with a move of 0.6 Å, so that has no value."]}, {"charge": "−1", "start": {"hydrogen_is": "H on metal", "hydrogen": [{"nearest_O_Å": 2.559, "its_metals": "In at 1.80 Å (5 O), In at 1.92 Å (5 O)", "Bader_charge_e": -0.43}]}, "search": "22 relaxations at neighbouring places, 21 NEBs and 23 saddles", "ionising": "It can give electrons to the conduction band, as it becomes a hydroxyl. In r²SCAN the lowest such way found has its top 0.75 eV over the start. That is only an upper bound, and has no rate, since the band lies well over its true edge at this k-point. That way is lower than any hop that was found at this charge, so in r²SCAN it would probably ionise first.", "hops": [{"hop": "from H on metal to a hydroxyl", "saddles_on_the_way": 1, "H_moves_Å": [1.44], "film's_change": {"furthest_move": "O by 0.53 Å", "move_over_0.5_Å": "1 O", "bonds_broken": "2 In–O", "bonds_made": "1 In–O"}, "saddle": {"its_unstable_mode_moves_most": "H", "hydrogen": [{"nearest_O_Å": 1.383, "next_O_Å": 2.69, "between_those_O_Å": 3.35, "nearest_O's_metals": "In at 2.10 Å (6 O), In at 2.23 Å (5 O), In at 2.29 Å (6 O), In at 2.54 Å (6 O)", "its_metals": "In at 1.88 Å (5 O), In at 2.12 Å (5 O)", "Bader_charge_e": -0.04}], "atoms_within_3.5_Å_of_the_moving_H_xyz": "H 0.00 0.00 0.00; O -0.59 1.23 0.21; In -0.06 -1.79 -0.56; In 0.77 0.63 1.87; In -0.77 1.47 -1.86; O -0.08 -0.43 -2.66; In -2.53 0.31 0.99; O -1.17 -0.13 2.55; O -2.46 -1.45 -0.23; O 1.89 2.11 0.68; Zn 2.51 1.26 -1.03; O 1.14 2.44 -1.98; O 2.05 -0.91 2.49; O -0.87 -3.06 1.37; O -3.05 1.17 -1.16; O 2.99 -0.48 -1.71", "imaginary_wavenumber_cm⁻¹": 1142}, "end": {"hydrogen_is": "a hydroxyl", "hydrogen": [{"nearest_O_Å": 0.995, "next_O_Å": 2.58, "between_those_O_Å": 3.16, "nearest_O's_metals": "In at 2.14 Å (6 O), In at 2.25 Å (5 O), In at 2.32 Å (6 O)", "Bader_charge_e": 0.45}], "trapped_electrons": {"of_the_highest_filled_level": "In with 3 O has 22% (and gains 0.82 e)"}}, "end_over_the_start_eV": {"r²SCAN": 0.57, "HSE06": 0.56, "DD-PBE0": 0.58, "HISS": 0.85, "HSE06, relaxed": 0.57}, "barrier_eV": {"r²SCAN": 1.03, "HSE06": 1.1, "DD-PBE0": 1.11, "HISS": 1.37, "HSE06, relaxed": 1.11}, "barrier's_range_across_methods": {"eV": 0.34, "percent_of_their_mean": 29}, "zero-point_change_eV": -0.08, "rates": {"100 °C": {"prefactor_THz": 180.0, "log10_of_the_rate_per_second": {"HSE06": -0.6, "DD-PBE0": -0.8, "HISS": -4.2, "HSE06, relaxed": -0.8}, "range_in_decades": 3.6, "H's_rate_over_D's": 3.1}, "250 °C": {"prefactor_THz": 69.0, "log10_of_the_rate_per_second": {"HSE06": 3.3, "DD-PBE0": 3.1, "HISS": 0.7, "HSE06, relaxed": 3.1}, "range_in_decades": 2.6, "H's_rate_over_D's": 2.0}, "400 °C": {"prefactor_THz": 48.0, "log10_of_the_rate_per_second": {"HSE06": 5.5, "DD-PBE0": 5.4, "HISS": 3.4, "HSE06, relaxed": 5.3}, "range_in_decades": 2.0, "H's_rate_over_D's": 1.7}}, "notes": ["At the saddle, in r²SCAN, the highest filled level lies over the conduction edge or within 0.3 eV of it, so in a larger cell the band may take its electrons.", "At the end, in r²SCAN and HSE06, the highest filled level lies over the conduction edge or within 0.3 eV of it, so in a larger cell the band may take its electrons."]}, {"hop": "H moves among the metals", "saddles_on_the_way": 3, "at_the_highest": "a rearrangement on the way", "H_moves_Å": [2.34], "film's_change": {"furthest_move": "O by 1.93 Å", "move_over_0.5_Å": "9 O and 3 In", "bonds_broken": "9 In–O and 1 Zn–O", "bonds_made": "4 In–O and 1 Zn–O"}, "saddle": {"its_unstable_mode_moves_most": "O", "hydrogen": [{"nearest_O_Å": 2.505, "its_metals": "Zn at 1.62 Å (4 O), In at 2.01 Å (4 O)", "Bader_charge_e": -0.42}], "moving_O's_metals": "In at 2.04 Å (4 O), In at 2.07 Å (5 O)", "atoms_within_3.5_Å_of_the_moving_O_xyz": "O 0.00 0.00 0.00; In -0.03 2.03 -0.24; In 1.31 -1.57 -0.36; H 1.62 1.64 -1.30; In -1.33 -0.45 -2.26; O 0.34 -2.43 1.32; O -2.12 -1.79 -0.39; O -1.57 1.63 -1.72; In 0.19 -1.02 2.76; Zn -2.74 -0.72 1.13; O 0.43 -2.04 -2.24; O 3.05 -0.71 0.45; O -2.91 1.16 1.01; O 0.98 0.89 3.08; In 2.74 0.76 1.89; Zn -1.14 -3.20 0.43; O -0.92 3.06 1.36; O -1.82 -0.38 2.94", "imaginary_wavenumber_cm⁻¹": 158}, "end": {"hydrogen_is": "H on metal", "hydrogen": [{"nearest_O_Å": 2.413, "its_metals": "Zn at 1.61 Å (4 O), In at 2.28 Å (5 O)", "Bader_charge_e": -0.39}]}, "end_over_the_start_eV": {"r²SCAN": 0.91, "HSE06": 0.89, "DD-PBE0": 0.9, "HISS": 0.87, "HSE06, relaxed": 0.93}, "barrier_eV": {"r²SCAN": 1.3, "HSE06": 1.53, "DD-PBE0": 1.52, "HISS": 1.7, "HSE06, relaxed": 1.57}, "barrier's_range_across_methods": {"eV": 0.4, "percent_of_their_mean": 26}, "zero-point_change_eV": -0.05, "rates": {"100 °C": {"prefactor_THz": 36.0, "log10_of_the_rate_per_second": {"r²SCAN": -4.0, "HSE06": -7.1, "DD-PBE0": -7.0, "HISS": -9.4, "HSE06, relaxed": -7.7}, "range_in_decades": 5.4, "H's_rate_over_D's": 1.0}, "250 °C": {"prefactor_THz": 33.0, "log10_of_the_rate_per_second": {"r²SCAN": 1.0, "HSE06": -1.2, "DD-PBE0": -1.1, "HISS": -2.8, "HSE06, relaxed": -1.6}, "range_in_decades": 3.8, "H's_rate_over_D's": 1.0}, "400 °C": {"prefactor_THz": 31.0, "log10_of_the_rate_per_second": {"r²SCAN": 3.8, "HSE06": 2.1, "DD-PBE0": 2.1, "HISS": 0.8, "HSE06, relaxed": 1.7}, "range_in_decades": 3.0, "H's_rate_over_D's": 1.0}}}]}], "note_on_the_runs": "A run of rough relaxations has up to four, with the time of all and the steps of the longest.", "run_times": ["rough r²SCAN relaxations of a search, in our DFT code, 5 runs (169 atoms): 110 to 421 s each on 4 vCPUs (AMD EPYC).", "rough r²SCAN bands, with their saddles and descents, in our DFT code, 70 runs (169 atoms): 66 to 1,952 s each on 8 vCPUs (AMD EPYC, Intel Xeon).", "r²SCAN saddle search and single point, in our DFT code, 6 runs (169 atoms): 238 to 300 s each on 8 vCPUs (AMD EPYC).", "single points in HSE06, DD-PBE0, HISS, with the search for lower states, in our DFT code, 7 runs (169 atoms): 38 to 63 s each on one H200.", "HSE06 saddle search and single point, in our DFT code, 4 runs (169 atoms): 26 to 33 s each on one H200.", "r²SCAN relaxation and single point, in our DFT code, 5 runs (169 atoms): 223 to 277 s each on 8 vCPUs (AMD EPYC).", "single points in HSE06, DD-PBE0, HISS, with the search for lower states, in our DFT code, 3 runs (169 atoms): 41 to 99 s each on one H100.", "HSE06 relaxation and single point, in our DFT code, 4 runs (169 atoms): 22 to 38 s each on one H200.", "the whole cell's rough r²SCAN force constants, by finite differences, in our DFT code, 2 runs (169 atoms): 178 to 206 s each on one H100.", "the whole cell's rough r²SCAN force constants, by finite differences, in our DFT code, 5 runs (169 atoms): 181 to 210 s each on one H200.", "HSE06 relaxation and single point, in our DFT code (169 atoms): 23 s on one H100.", "rough r²SCAN relaxations of a search, in our DFT code, 6 runs (169 atoms): 111 to 451 s each on 8 vCPUs (AMD EPYC).", "HSE06 saddle search and single point, in our DFT code (169 atoms): 32 s on one H100."]}